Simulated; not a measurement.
{"material": "amorphous Zr₀.₆Y₀.₄O₁.₈ on 4H-SiC", "family": "amorphous insulators on GaN and silicon carbide", "design": {"channel": "4H-SiC", "host": "Zr", "guest": "Y", "share": 0.4, "nitrogen": 0}, "what": "band alignment of amorphous Zr₀.₆Y₀.₄O₁.₈ on 4H-SiC(0001)", "method": "The line-up is the mean of 10 stacks in r²SCAN, and the insulator's edges are the median of 6 vibrating cells in dielectric-dependent PBE0. All were quenched with the learned potential PET-MAD. The channel's edges are HSE06's, with spin–orbit coupling. The code is our DFT code, but for the channel's lattice and spin–orbit shift and the permittivity, which are VASP's. The interfaces are abrupt, with no interlayer. A stack has a gap if r²SCAN gives it over 0.3 eV at its one k-point. The others are averaged in, and the barriers are unsound if they are the majority. The optical permittivity is from r²SCAN in VASP.", "check_against_measurements": {"summary": "Barriers for holes were compared with 18 photoemission values from three groups, mostly of simple oxides on GaN. A change of insulator within one group's values was 0.63 eV off, against 1.03 eV for predicting no change, but among the metal oxides alone it was hardly better than predicting no change. Barriers for electrons failed the same check (1.6 eV off, no better than no change), and oxynitrides, the interface's own dipole and the other properties are unchecked.", "properties": {"barrier for holes": {"bar": "missed, with an error in a change of 0.63 eV, where 0.5 was allowed and predicting no change gives 1.03", "least_change_taken_as_resolved": "0.65 eV"}}, "failed": {"barrier for electrons": "an error in a change of 1.63 eV, against a bar of 0.50 and 1.60 for predicting no change"}}, "known_limit": "Against 12 measured cases on GaN and SiC, ten of this method's conduction edges were within about 0.8 eV, as often high as low. MgO's was about 3 eV too low, and that of an oxide of Al and Ti 1.5 eV too high. So a change in the barrier for electrons between insulators was no better than predicting none.", "caveats": ["By our own rule, a cell is partly crystallised if its cations' strongest Bragg peak is over half a perfect crystal's. Glassy ones have 0.15 to 0.4 of it, and some lie between.", "The hybrid's gaps of these glasses can miss those of real films by about 2 eV either way. Silica's is 9.9 eV against a measured 8.9 (Afanas'ev and Stesmans, 2000), and MgO's barriers on GaN are 2.3 eV for holes and 0.1 for electrons, against a measured 1.2 and 2.8 (Supardan and colleagues, 2019)."], "percent_of_stacks_with_a_gap": 100.0, "channel_gap_ev": 3.137, "values": {"electron_barrier_ev": 0.368, "hole_barrier_ev": 2.185, "insulator_gap_ev": 5.69, "density_g_cm3": 5.144, "optical_permittivity": 4.191}, "standard_errors_of_sampling": {"electron_barrier_ev": 0.097, "hole_barrier_ev": 0.09, "insulator_gap_ev": 0.065, "density_g_cm3": 0.059, "optical_permittivity": 0.045}, "partly_crystallised_but_counted_with_the_rest": {"stacks": "2 of 10", "cells_of_the_glass": "0 of 6"}, "definitions": "The barrier for holes is the channel's valence edge less the insulator's, and that for electrons is the insulator's conduction edge less the channel's. By our own rule, the glass's valence edge passes over one filled level for every 20 anions, which in oxides usually puts it 0.2 to 0.7 eV under the highest, and with nitrogen can put it further. Its conduction edge passes over up to as many empty levels that are spread over fewer than ten atoms.", "run_times": ["r²SCAN and HSE06 on the channel's crystal in our DFT code (8 atoms): 8 s on 16 vCPUs (Intel Xeon).", "melt, quench and vibrations of the glass with PET-MAD, 6 runs (98 atoms): 1,517 to 1,562 s each on 4 vCPUs (AMD EPYC).", "r²SCAN relaxation of the glass in our DFT code, 6 runs (98 atoms): 111 to 409 s each on 16 vCPUs (AMD EPYC).", "levels of the glass in our DFT code, once with HSE06 and twice with dielectric-dependent PBE0, 6 runs (98 atoms): 197 to 481 s each on 16 vCPUs (AMD EPYC, Intel Xeon).", "melt and quench of the insulator on the channel with PET-MAD, 10 runs (278 atoms): 1,093 to 1,462 s each on 16 vCPUs (AMD EPYC).", "r²SCAN relaxation of the stack in our DFT code, 10 runs (374 atoms): 188 to 637 s each on 16 vCPUs (AMD EPYC, Intel Xeon)."]}